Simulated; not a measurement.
{"formula": "Y7AlS5", "space_group": "Cmcm", "property": "electric field gradients and quadrupole couplings", "method": {"name": "r²SCAN", "program": "dft", "known_error": "In our tests on 74 crystals, 83 quadrupole couplings of various elements lay typically 10% from the measured ones, and within 25% four times in five, though small ones can be far off."}, "notes": ["The gradients are for atoms at rest. Vzz is the tensor's principal value of largest size. A coupling is the size of eQVzz/h, for the isotope's tabulated quadrupole moment Q (Stone, IAEA, INDC(NDS)-0833, 2021). A site's number counts its element's sites in the structure's order."], "values": {"sites": {"Y1": {"Vzz_1e21_V_per_m2": -4.12, "asymmetry": 0.33}, "Y2": {"Vzz_1e21_V_per_m2": 1.57, "asymmetry": 0.46}, "Y3": {"Vzz_1e21_V_per_m2": -1.84, "asymmetry": 0.42}, "Y4": {"Vzz_1e21_V_per_m2": -2.15, "asymmetry": 0.09}, "Al": {"Vzz_1e21_V_per_m2": 1.28, "asymmetry": 0.34, "Vzz_axis": "along a", "isotope": "27Al", "quadrupole_coupling_size_MHz": 4.55, "highest_NQR_line_MHz": 1.34}, "S1": {"Vzz_1e21_V_per_m2": 1.26, "asymmetry": 0.14, "isotope": "33S", "quadrupole_coupling_size_MHz": 2.11, "highest_NQR_line_MHz": 1.06}, "S2": {"Vzz_1e21_V_per_m2": -0.74, "asymmetry": 0.04, "isotope": "33S", "quadrupole_coupling_size_MHz": 1.24, "highest_NQR_line_MHz": 0.622}, "S3": {"Vzz_1e21_V_per_m2": -0.94, "asymmetry": 0.35, "isotope": "33S", "quadrupole_coupling_size_MHz": 1.57, "highest_NQR_line_MHz": 0.801}}}, "structure": {"cell": {"a": 3.904, "b": 13.023, "c": 23.396}, "sites": [["Y", "4c", 0, 0.4795, 0.25], ["Y", "8f", 0, 0.0941, 0.6131], ["Y", "8f", 0, 0.1805, 0.1745], ["Y", "8f", 0, 0.363, 0.5358], ["Al", "4c", 0, 0.8046, 0.25], ["S", "4a", 0, 0, 0], ["S", "8f", 0, 0.2739, 0.0703], ["S", "8f", 0, 0.4542, 0.6395]], "relaxed_in": "r²SCAN", "starting_structure": "a guess, made by putting other elements into another crystal's structure, and relaxing or resizing it with learned potentials"}, "ground_state": {"method": "r²SCAN", "program": "dft", "energy_above_hull_meV_per_atom": 1, "magnetic_order": "none"}, "notes_on_the_results": {"notes": ["By Löwdin's projections, Al's p orbital along the axis of Vzz holds 0.78 electrons, and the two across it 0.94 each on average. These counts move charge from anions to cations, so they compare only between sites with like neighbours, and to about 0.03 electron. In our tests an imbalance of under 0.2 electron followed the gradient poorly.", "At Y1, Y2, Y3, Y4, S1, S2 and S3, a coarser mesh of k-points may change the gradient by up to a quarter, or by 0.04 × 10²¹ V/m² where it is small."]}, "run_times": {"this_property": ["r²SCAN single point with electric field gradients, 2 runs (26 atoms): 28 s (216 k-points) and 30 s (96 k-points) on 16 vCPUs (Intel Xeon).", "r²SCAN single point (26 atoms, 216 k-points): 60 s on 16 vCPUs (Intel Xeon).", "Together these used 31 vCPU-minutes."]}}